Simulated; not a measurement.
{"film": "amorphous Ga–Zn oxide (Ga:Zn = 2:1)", "defect": "an oxygen vacancy", "method": "Plane-wave PAW DFT in VASP 6.6.1, with the potentials In_d, Ga_d_GW, Zn, O and H, at 450 eV, in a periodic amorphous cell of about 72 metal atoms, made self-consistent at the one k-point (¼, ¼, ¼). Each run begins with a rough one in PBEsol, which in a charged cell gives a BRMIX warning, as it starts from neutral atoms. Every run is a single point at a structure that r²SCAN relaxed in our DFT code, in a cell that a learned potential had quenched. A defect's structure is a minimum from a search about one site. It needn't be the lowest there, nor its charge the stable one. The cell has one defect for about 100 O, and a uniform background cancels any charge. Its O are matched to the perfect film's by the least movement, which also names any vacant site, and a distance from the defect is from the nearest of that site and its H. r²SCAN and LAK are meta-GGAs, and HSE06 is a screened hybrid. A hyperfine coupling, as ESR or ENDOR sees it, is between the cell's one unpaired electron and a nucleus, with the atoms at rest, scalar relativity and no spin–orbit coupling. It has an isotropic (Fermi contact) part and a dipolar one, and its principal values include both. The core's polarisation is included for O, and left out for the metals. The nuclear g-factors are 5.586 for ¹H, −0.758 for ¹⁷O, 1.231 for ¹¹⁵In, 1.344 for ⁶⁹Ga and 0.350 for ⁶⁷Zn, from PySCF's table. An atom's spin is that within its own sphere, so the atoms' spins add up to less than one, and H's small sphere holds only about 37% of a neutral H atom's. The spread is the share of the atoms over which the spin lies, by the participation ratio of their spins' sizes. The pattern's standard deviation is that in field of all the ESR lines together, resolved splittings included, from the couplings of all the cell's In, Ga and H, taken as those isotopes, over all directions, at a g of 2 and in a much greater field. It isn't one line's width, and where one nucleus gives most of it, ESR may see separate lines. In, Ga and Zn count as bonded to O within 2.65, 2.35 and 2.5 Å, and to H within 2.45, 2.2 and 2.25, and H to O within 1.3.", "film's_making": "The film is modelled by 8 cubic, periodic and stoichiometric cells of 168 atoms, with no surface and no hydrogen of their own. A learned potential cooled each from a melt, at 10 K/ps from 1,900 to 700 K, at no pressure. r²SCAN relaxed the cells to zero pressure, though a cube keeps a shear stress of about 1 GPa, and aged them: it put a vacancy (neutral, and +2) or a proton at each O, or a hydride beside each metal atom, relaxed, undid that and relaxed again, and kept any form that was over 0.04 eV lower with no O–O or metal–metal bond. A wider search can still find lower ones. A sputtered or ALD film isn't made so, and its structure may differ.", "known_errors": "Such a form is almost never the stable one, and many sites have none. Of about 2,100, 99% lay over the mean of the two neighbouring charges in HSE06, and a neutral H atom by 1.7 to 3.2 eV. In eight small radicals in r²SCAN, each element's largest principal values were on average within 3% of those of PySCF with all electrons. In another, whose spin lies in a p orbital of O, r²SCAN's isotropic part there was 50% too large, and HSE06's 4%. At a Zn with spin in its d shell, the core's term that is left out can exceed the isotropic coupling. In six defects' cells in r²SCAN, four k-points moved the largest isotropic coupling by at most 3%, though in three the gap closed, so a larger cell, which wasn't tried, might not hold the electron so. LAK's and HSE06's values are at r²SCAN's structure, and would differ at their own. No second code has repeated a film.", "lab_check": "Against the largest principal values at ten nuclei, of interstitial Zn in ZnSe, H in CaF₂, muonium in MgO and the radicals ZnH, GaO and InO, HSE06's median miss was 5%, with eight within 30%, which passes our bars of 15% and three quarters. r²SCAN's was 5%, and LAK's 6%. But the only Ga and In among them, in GaO and InO, were 46 and 68% too small in HSE06, 30 and 44% in r²SCAN, and 10 and 12% in LAK. We found no measured coupling of a vacancy, or in a film.", "series": "Hyperfine couplings: oxygen vacancies in amorphous Ga–Zn oxide (Ga:Zn = 2:1)", "cell": {"name": "cell 3, site 167", "atoms_with_no_defect": "Ga48 Zn24 O96", "side_Å": 12.69, "film's_density_g/cm³": 5.08}, "charge": "+1", "metals_about_the_vacant_site_in_the_perfect_film": "Ga3", "atoms_within_4_Å_of_the_defect_or_described_below,_by_their_numbers_in_this_cell,_xyz_in_Å": "the vacant site: 0.00 0.00 0.00; Ga 14: -1.09 1.16 -0.36; Ga 1: 0.43 -0.37 1.77; Ga 26: 1.07 -1.12 -1.58; O 99: 0.85 -2.50 -0.37; O 74: 0.25 1.38 2.30; O 162: -1.86 0.51 -1.93; O 120: -0.09 2.42 -1.30; O 150: -0.79 -1.51 2.41; O 133: 2.84 -0.60 -0.90; O 116: 2.11 -1.03 1.94; O 97: 1.06 0.23 -2.87; O 127: -2.24 2.10 0.70; O 155: -0.25 -2.02 -2.64; Zn 68: -0.41 1.51 -3.02; Ga 45: 1.11 2.90 1.66; O 126: -3.51 -0.21 0.29; Zn 62: 3.52 0.76 0.30; O 102: 2.56 2.58 0.57; Zn 61: -0.80 -3.44 -1.48; Ga 18: -3.61 0.17 -1.53; Ga 4: -0.37 4.16 -0.83", "about_this_form": ["A wider search in r²SCAN has since found a lower form at this site and charge."], "electrons": "one more than O²⁻, OH⁻, H⁻ and H₂ need", "spin's_spread": {"r²SCAN": 0.049, "LAK": 0.05, "HSE06": 0.044}, "atom_with_the_most_spin_in_its_sphere": {"r²SCAN": "Ga 14", "LAK": "Ga 14", "HSE06": "Ga 14"}, "nuclei,_which_are_any_H_and_the_atoms_with_the_most_spin_or_contact_density": [{"nucleus": "⁶⁹Ga of atom 14", "neighbours": "O at 1.83, 1.86 and 1.87 Å; nearest metal Zn at 2.77 Å", "from_the_defect_Å": 1.63, "in_the_perfect_film": "O at 1.82, 1.84, 1.86 and 1.86 Å; nearest metal Zn at 2.72 Å", "moved_from_there_Å": 0.24, "spin_in_s,_p_and_d": {"r²SCAN": "0.068 0.089 0.008", "LAK": "0.069 0.087 0.007", "HSE06": "0.070 0.093 0.010"}, "isotropic_coupling_MHz": {"r²SCAN": 1287, "LAK": 1319, "HSE06": 1304}, "principal_values_MHz": {"r²SCAN": [1226, 1229, 1406], "LAK": [1254, 1257, 1445], "HSE06": [1240, 1243, 1428]}}, {"nucleus": "¹⁷O of atom 74", "neighbours_(and_how_many_O_each_metal_has)": "Ga at 1.83 Å (3 O), Ga at 1.86 Å (4 O), Zn at 2.07 Å (4 O)", "from_the_defect_Å": 2.69, "in_the_perfect_film": "Ga at 1.85 Å (4 O), Ga at 1.85 Å (4 O), Zn at 1.98 Å (4 O)", "moved_from_there_Å": 0.2, "spin_in_s,_p_and_d": {"r²SCAN": "0.005 0.077 0.000", "LAK": "0.005 0.078 0.000", "HSE06": "0.005 0.074 0.000"}, "isotropic_coupling_MHz": {"r²SCAN": -43.1, "LAK": -46.5, "HSE06": -42.7}, "principal_values_MHz": {"r²SCAN": [-27.3, -28.0, -74.1], "LAK": [-31.3, -32.0, -76.1], "HSE06": [-27.1, -27.9, -73.0]}}, {"nucleus": "⁶⁹Ga of atom 1", "neighbours": "O at 1.78, 1.81 and 1.83 Å; nearest metal Zn at 3.01 Å", "from_the_defect_Å": 1.86, "in_the_perfect_film": "O at 1.82, 1.83, 1.85 and 1.86 Å; nearest metal Zn at 2.93 Å", "moved_from_there_Å": 0.09, "spin_in_s,_p_and_d": {"r²SCAN": "0.013 0.034 0.013", "LAK": "0.010 0.031 0.013", "HSE06": "0.014 0.037 0.014"}, "isotropic_coupling_MHz": {"r²SCAN": 231, "LAK": 198, "HSE06": 236}, "principal_values_MHz": {"r²SCAN": [202, 203, 289], "LAK": [167, 167, 260], "HSE06": [206, 207, 297]}}, {"nucleus": "¹⁷O of atom 162", "neighbours_(and_how_many_O_each_metal_has)": "Ga at 1.83 Å (4 O), Ga at 1.86 Å (3 O), Zn at 2.07 Å (4 O)", "from_the_defect_Å": 2.73, "in_the_perfect_film": "Ga at 1.81 Å (4 O), Ga at 1.86 Å (4 O), Zn at 2.09 Å (4 O)", "moved_from_there_Å": 0.32, "spin_in_s,_p_and_d": {"r²SCAN": "0.004 0.055 0.000", "LAK": "0.004 0.057 0.000", "HSE06": "0.004 0.053 0.000"}, "isotropic_coupling_MHz": {"r²SCAN": -32.8, "LAK": -34.5, "HSE06": -30.3}, "principal_values_MHz": {"r²SCAN": [-21.6, -21.9, -55.1], "LAK": [-23.5, -23.7, -56.3], "HSE06": [-19.4, -19.6, -51.9]}}, {"nucleus": "⁶⁹Ga of atom 26", "neighbours": "O at 1.85, 1.87, 1.92 and 1.97 Å; nearest metal Ga at 2.92 Å", "from_the_defect_Å": 2.21, "in_the_perfect_film": "O at 1.89, 1.89, 1.91, 1.99 and 2.03 Å; nearest metal Zn at 2.97 Å", "moved_from_there_Å": 0.33, "spin_in_s,_p_and_d": {"r²SCAN": "0.001 0.007 0.005", "LAK": "0.000 0.005 0.006", "HSE06": "0.001 0.008 0.005"}, "isotropic_coupling_MHz": {"r²SCAN": 20.6, "LAK": -5.1, "HSE06": 17.5}, "principal_values_MHz": {"r²SCAN": [12.6, 14.1, 35.0], "LAK": [9.1, -11.6, -12.8], "HSE06": [9.4, 10.6, 32.3]}}, {"nucleus": "⁶⁹Ga of atom 4", "neighbours": "O at 1.80, 1.82, 1.88 and 1.89 Å; nearest metal Ga at 2.98 Å", "from_the_defect_Å": 4.26, "in_the_perfect_film": "O at 1.80, 1.81, 1.87 and 1.88 Å; nearest metal Ga at 2.95 Å", "moved_from_there_Å": 0.06, "spin_in_s,_p_and_d": {"r²SCAN": "0.001 0.002 0.001", "LAK": "0.001 0.002 0.001", "HSE06": "0.001 0.001 0.001"}, "isotropic_coupling_MHz": {"r²SCAN": 22.1, "LAK": 19.4, "HSE06": 19.2}, "principal_values_MHz": {"r²SCAN": [20.2, 20.7, 25.3], "LAK": [17.4, 17.9, 22.8], "HSE06": [17.4, 17.9, 22.1]}}], "ESR_pattern's_standard_deviation_mT": {"whole": {"r²SCAN": 52.4, "LAK": 53.4, "HSE06": 53.1}, "without_the_nucleus_that_adds_most": {"r²SCAN": 9.5, "LAK": 8.2, "HSE06": 9.7}}, "run_times": ["r²SCAN single point with spin, and hyperfine couplings, in VASP (167 atoms): 1,654 s on 16 vCPUs (AMD EPYC).", "LAK single point with spin, and hyperfine couplings, in VASP (167 atoms): 1,122 s on 16 vCPUs (Intel Xeon).", "HSE06 single point with spin, and hyperfine couplings, in VASP (167 atoms): 3,992 s on 32 vCPUs (AMD EPYC)."]}